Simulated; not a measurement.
{"formula": "Sn2SiSe4", "space_group": "Cm", "property": "spin–orbit splittings at the band edges", "method": {"name": "r²SCAN with spin–orbit coupling", "program": "dft", "known_error": "In our tests on 11 semiconductors with no atom heavier than tellurium, r²SCAN's split-off energies were typically 5% under the measured ones (in Carrier and Wei, arXiv:cond-mat/0403409), while its gaps are usually too narrow, and its spin splittings have had only one test against measurement (Sakano et al., arXiv:1205.3005)."}, "notes": ["The bands, and so the gap, were made self-consistent with spin–orbit coupling, with no atom moved.", "Coordinates of k are in the reciprocal axes of the conventional cell."], "caution": "The crystal's structure or ground state is in some doubt; see the notes after the results.", "structure": {"cell": {"a": 9.694, "b": 7.679, "c": 6.364, "beta": 119.41}, "sites": [["Sn", "4b", 0, 0.2265, 0], ["Si", "2a", 0.3658, 0, 0.4636], ["Se", "2a", 0.3407, 0, 0.0827], ["Se", "2a", 0.6084, 0, 0.8192], ["Se", "4b", 0.257, 0.2567, 0.4721]], "relaxed_in": "r²SCAN+rVV10", "starting_structure": "a calculated one from the Alexandria database"}, "values": {"r²SCAN_gap_without_the_coupling_eV": 0.57, "r²SCAN_gap_with_the_coupling_eV": 0.48, "valence_top_at": "Γ", "conduction_bottom_at": "near k = (1.08, 0, −0.12)", "valence_spin_splitting_meV": 0, "valence_spin_splitting_coefficient_α_eV_Å": 0.2, "conduction_spin_splitting_meV": 120, "conduction_spin_splitting_coefficient_α_eV_Å": 0.87}, "ground_state": {"method": "r²SCAN+rVV10", "program": "dft", "energy_above_hull_meV_per_atom": 81, "magnetic_order": "none"}, "notes_on_the_results": {"notes": ["Without the coupling, neither edge is a threefold level that lies clear of the other bands, so no split-off energy is given.", "Spins at the valence edge: the band's two branches lie within 1 meV of each other. Near Γ they part by 2αk, with a linear coefficient α of 0.20 eV Å roughly along [2 0 3], 0.17 along [0 1 0], and next to nothing at right angles to both. The spins mix Rashba's pattern with Dresselhaus's. Their component along any one axis makes up at most 60% of their squared length, with each direction of k weighted by its splitting squared. Rashba's pattern makes up 57% of the spins' squared length, with the same weights.", "Spins at the conduction edge: the band's two branches lie 123 meV apart. The edge lies 0.124 Å⁻¹ from the zone-boundary point k = (1, 0, 0), where time reversal makes them meet, and 57 meV lower than the band there. Near that point they part by 2αk, with a linear coefficient α of 0.87 eV Å roughly along [1 0 3], 0.40 along [0 1 0], and next to nothing at right angles to both. The spins mix Rashba's pattern with Dresselhaus's. Their component along any one axis makes up at most 85% of their squared length, with each direction of k weighted by its splitting squared. Rashba's pattern makes up 23% of the spins' squared length, with the same weights.", "The remaining notes are on the crystal's structure and ground state.", "Another structure of this formula, one built by analogy with a form of Pb₂SiSe₄, in space group P2_1/c, lies 77 meV per atom below the crystal.", "At its size, the gap in r²SCAN+rVV10 is typically 20 to 40% too narrow, by our tests, and can be under half the real one."]}, "run_times": {"this_property": ["r²SCAN single point, 2 runs (7 atoms): 10 s (48 k-points) and 22 s (180 k-points) on 4 vCPUs (Intel Xeon).", "r²SCAN single point with band energies (7 atoms, 5×5×5 k-mesh, bands at 194 k-points): 14 s on 16 vCPUs (Intel Xeon).", "r²SCAN single point with band energies, 2 runs (7 atoms, 5×5×5 k-mesh): 24 s (bands at 15 k-points) and 37 s (bands at 70 k-points) on 4 vCPUs (Intel Xeon).", "r²SCAN+SOC single point with band energies (7 atoms, 80 k-points, with a search for the band edges over many further k-points): 29 s on 16 vCPUs (Intel Xeon).", "Together these used 18 vCPU-minutes."]}}